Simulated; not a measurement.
{"series": "Crystals in I4/mmm with 1 Cd and 2 X in the primitive cell: Hall coefficients", "what_changes": "the element X, and at times its site or the structure's type", "about": "These values are gathered from the members' own records, and the series may have further members that aren't given here. A pair of members is compared in the methods that have both. The methods disagree on it if two put it in opposite orders, each by more than any stated margin, and it's otherwise too close to tell if one is within that margin. Signs are counted likewise. A percentage is null where the mean size is within the margin. Agreement between methods doesn't show that they're right.", "quantities": [{"quantity": "the mean weak-field Hall coefficient at 295 K, for equal mean free paths, in 1e-10 m³/C", "methods_and_checks": ["Plane-wave PAW DFT, on perfect crystals at zero pressure, some of which may really be disordered, or stable only at another pressure or temperature. The main method is r²SCAN. Every method takes the main one's 0 K lattice. The transport is semiclassical, and the scattering isn't calculated: all states are assumed to have equal paths. The mean is a third of the Hall tensor's trace, and is negative for electrons. Our Hall coefficients missed their lab check, which was fixed beforehand for equal paths. In 15 nonmagnetic compounds at room temperature, two of them silicides and none an aluminide, the main method's differed from the measured ones by a median 59%, with one sign wrong, and 5 of 14 elements' signs were wrong too. For equal times the compounds' differed by 57%, with no sign wrong. With the phonons' own scattering they differed by 39%, with no sign wrong, in the 14 that gave a value. Most of the measurements are of films or were read off figures, and three doubtful ones were left out. Other studies of three of our worst misses, which we looked for only afterwards, differ from those used by up to tenfold and lie nearer to ours, so these figures may overstate our errors up to twofold."], "members": [{"member": "Ti2Cd (I4/mmm)", "note": "In HSE06 the program warned of a possible lower state, with a gap or unpaired spins, though true metals can get that warning too. None was searched for. For a field along at least one axis, the Hall coefficient's sign depends on the scattering.", "r²SCAN": 3.06, "PBEsol": 2.72, "LAK": 3.77, "HSE06": 4.53, "r²SCAN with spin–orbit coupling": 3.05}, {"member": "Zr2Cd (I4/mmm)", "note": "In HSE06 the program warned of a possible lower state, with a gap or unpaired spins, though true metals can get that warning too. None was searched for. For a field along at least one axis, the Hall coefficient's sign depends on the scattering.", "r²SCAN": 2.85, "PBEsol": 2.09, "LAK": 3.24, "HSE06": 3.55, "r²SCAN with spin–orbit coupling": 2.85}, {"member": "Ba2Cd (I4/mmm)"}, {"member": "Hf2Cd (I4/mmm)", "note": "In HSE06 the program warned of a possible lower state, with a gap or unpaired spins, though true metals can get that warning too. None was searched for. For a field along at least one axis, the Hall coefficient's sign depends on the scattering.", "r²SCAN": 5.01, "PBEsol": 4.56, "LAK": 5.92, "HSE06": 6.15, "r²SCAN with spin–orbit coupling": 5.13}, {"member": "Hg2Cd (I4/mmm)", "note": "Its lattice has imaginary harmonic phonons at 295 K in r²SCAN and RPBE, of up to 2.7i meV. Whether the real crystal keeps this structure wasn't calculated. In r²SCAN and RPBE the program warned that its phonons hadn't converged with their meshes. The mean Hall coefficient's sign depends on the scattering: r²SCAN's for equal paths is the opposite of that for equal times, and so may be wrong. In r²SCAN its bands' parts of the mean Hall coefficient for equal paths nearly cancel, so unequal scattering could change even its sign.", "r²SCAN": 0.468, "PBEsol": 0.382, "LAK": 0.513, "HSE06": 0.479, "r²SCAN with spin–orbit coupling": 0.951}]}, {"quantity": "the mean weak-field Hall coefficient at 295 K, for equal relaxation times, in 1e-10 m³/C", "methods_and_checks": ["Plane-wave PAW DFT, on perfect crystals at zero pressure, some of which may really be disordered, or stable only at another pressure or temperature. The main method is r²SCAN. Every method takes the main one's 0 K lattice. The transport is semiclassical, and the scattering isn't calculated: all states are assumed to have equal times. The mean is a third of the Hall tensor's trace, and is negative for electrons. Our Hall coefficients missed their lab check, which was fixed beforehand for equal paths. In 15 nonmagnetic compounds at room temperature, two of them silicides and none an aluminide, the main method's differed from the measured ones by a median 59%, with one sign wrong, and 5 of 14 elements' signs were wrong too. For equal times the compounds' differed by 57%, with no sign wrong. With the phonons' own scattering they differed by 39%, with no sign wrong, in the 14 that gave a value. Most of the measurements are of films or were read off figures, and three doubtful ones were left out. Other studies of three of our worst misses, which we looked for only afterwards, differ from those used by up to tenfold and lie nearer to ours, so these figures may overstate our errors up to twofold."], "members": [{"member": "Ti2Cd (I4/mmm)", "note": "In HSE06 the program warned of a possible lower state, with a gap or unpaired spins, though true metals can get that warning too. None was searched for. For a field along at least one axis, the Hall coefficient's sign depends on the scattering.", "r²SCAN": 6.36, "PBEsol": 5.81, "LAK": 8.11, "HSE06": 9.55, "r²SCAN with spin–orbit coupling": 6.44}, {"member": "Zr2Cd (I4/mmm)", "note": "In HSE06 the program warned of a possible lower state, with a gap or unpaired spins, though true metals can get that warning too. None was searched for. For a field along at least one axis, the Hall coefficient's sign depends on the scattering.", "r²SCAN": 4.25, "PBEsol": 3.97, "LAK": 4.88, "HSE06": 5.3, "r²SCAN with spin–orbit coupling": 4.23}, {"member": "Ba2Cd (I4/mmm)"}, {"member": "Hf2Cd (I4/mmm)", "note": "In HSE06 the program warned of a possible lower state, with a gap or unpaired spins, though true metals can get that warning too. None was searched for. For a field along at least one axis, the Hall coefficient's sign depends on the scattering.", "r²SCAN": 9.65, "PBEsol": 8.75, "LAK": 13.6, "HSE06": 14.9, "r²SCAN with spin–orbit coupling": 9.32}, {"member": "Hg2Cd (I4/mmm)", "note": "Its lattice has imaginary harmonic phonons at 295 K in r²SCAN and RPBE, of up to 2.7i meV. Whether the real crystal keeps this structure wasn't calculated. In r²SCAN and RPBE the program warned that its phonons hadn't converged with their meshes. The mean Hall coefficient's sign depends on the scattering: r²SCAN's for equal paths is the opposite of that for equal times, and so may be wrong. In r²SCAN its bands' parts of the mean Hall coefficient for equal paths nearly cancel, so unequal scattering could change even its sign.", "r²SCAN": -0.269, "PBEsol": -0.284, "LAK": -0.426, "HSE06": -0.209, "r²SCAN with spin–orbit coupling": -0.169}]}, {"quantity": "the mean weak-field Hall coefficient at 295 K, for the phonons' own scattering, in 1e-10 m³/C", "methods_and_checks": ["Plane-wave PAW DFT, on perfect crystals at zero pressure, some of which may really be disordered, or stable only at another pressure or temperature. The main method is r²SCAN. The linearised Boltzmann equation was solved at 295 K, at each functional's own 0 K lattice and without spin–orbit coupling, with harmonic phonons and their couplings from density-functional perturbation theory. It leaves out thermal expansion, anharmonicity, defects and all other scattering. The mean is a third of the Hall tensor's trace, and is negative for electrons. Our Hall coefficients missed their lab check, which was fixed beforehand for equal paths. In 15 nonmagnetic compounds at room temperature, two of them silicides and none an aluminide, the main method's differed from the measured ones by a median 59%, with one sign wrong, and 5 of 14 elements' signs were wrong too. For equal times the compounds' differed by 57%, with no sign wrong. With the phonons' own scattering they differed by 39%, with no sign wrong, in the 14 that gave a value. Most of the measurements are of films or were read off figures, and three doubtful ones were left out. Other studies of three of our worst misses, which we looked for only afterwards, differ from those used by up to tenfold and lie nearer to ours, so these figures may overstate our errors up to twofold."], "members": [{"member": "Ti2Cd (I4/mmm)", "note": "In HSE06 the program warned of a possible lower state, with a gap or unpaired spins, though true metals can get that warning too. None was searched for.", "r²SCAN": 8.3, "PBEsol": 7.31, "RPBE": 9.72}, {"member": "Zr2Cd (I4/mmm)", "note": "In HSE06 the program warned of a possible lower state, with a gap or unpaired spins, though true metals can get that warning too. None was searched for.", "r²SCAN": 6.46, "PBEsol": 3.79, "RPBE": 5.26}, {"member": "Ba2Cd (I4/mmm)"}, {"member": "Hf2Cd (I4/mmm)", "note": "In HSE06 the program warned of a possible lower state, with a gap or unpaired spins, though true metals can get that warning too. None was searched for.", "r²SCAN": 13.2, "PBEsol": 11.1, "RPBE": 15.4}, {"member": "Hg2Cd (I4/mmm)", "note": "Its lattice has imaginary harmonic phonons at 295 K in r²SCAN and RPBE, of up to 2.7i meV. Whether the real crystal keeps this structure wasn't calculated. In r²SCAN and RPBE the program warned that its phonons hadn't converged with their meshes. In PBEsol the program warned that its phonons hadn't converged with their meshes. There's no value in r²SCAN and RPBE.", "PBEsol": 0.229}]}, {"quantity": "the transverse magnetoresistance at 295 K, in 10 T and for a path of 10 nm, in %", "methods_and_checks": ["Plane-wave PAW DFT, on perfect crystals at zero pressure, some of which may really be disordered, or stable only at another pressure or temperature. The main method is r²SCAN. Every method takes the main one's 0 K lattice. The transport is semiclassical, and the scattering isn't calculated: all states are assumed to have equal paths. It's a mean over three axes at right angles, and has no lab check."], "members": [{"member": "Ti2Cd (I4/mmm)", "note": "In HSE06 the program warned of a possible lower state, with a gap or unpaired spins, though true metals can get that warning too. None was searched for.", "r²SCAN": 1.4, "PBEsol": 1.4, "LAK": 1.6, "HSE06": 1.9, "r²SCAN with spin–orbit coupling": 1.4}, {"member": "Zr2Cd (I4/mmm)", "note": "In HSE06 the program warned of a possible lower state, with a gap or unpaired spins, though true metals can get that warning too. None was searched for.", "r²SCAN": 1.4, "PBEsol": 1.9, "LAK": 1.3, "HSE06": 1.2, "r²SCAN with spin–orbit coupling": 1.4}, {"member": "Ba2Cd (I4/mmm)"}, {"member": "Hf2Cd (I4/mmm)", "note": "In HSE06 the program warned of a possible lower state, with a gap or unpaired spins, though true metals can get that warning too. None was searched for.", "r²SCAN": 1.5, "PBEsol": 1.4, "LAK": 1.9, "HSE06": 2.0, "r²SCAN with spin–orbit coupling": 1.5}, {"member": "Hg2Cd (I4/mmm)", "note": "Its lattice has imaginary harmonic phonons at 295 K in r²SCAN and RPBE, of up to 2.7i meV. Whether the real crystal keeps this structure wasn't calculated. In r²SCAN and RPBE the program warned that its phonons hadn't converged with their meshes.", "r²SCAN": 2.0, "PBEsol": 2.0, "LAK": 1.9, "HSE06": 2.1, "r²SCAN with spin–orbit coupling": 1.7}]}]}